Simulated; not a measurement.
{"formula": "Fe2CoRh8", "space_group": "C2/m", "property": "electric field gradients and quadrupole couplings", "method": {"name": "r²SCAN", "program": "dft", "known_error": "In our tests on 74 crystals, none a known magnet or with a U, 83 quadrupole couplings lay typically 10% from the measured ones, but small ones can be far off, and in four salts with nearly degenerate d orbitals Fe's Mössbauer splittings were mostly 1.6 to 3 times too large."}, "notes": ["The gradients are for atoms at rest. Vzz is the tensor's principal value of largest size. A coupling is the size of eQVzz/h, for the isotope's tabulated quadrupole moment Q (Stone, IAEA, INDC(NDS)-0833, 2021). A site's number counts its element's sites in the structure's order.", "The gradients are those of the magnetic state, whose order, uneven filling of the orbitals or slight distortion can give a site a gradient or an asymmetry that the structure's symmetry forbids. Where it makes a site's atoms differ, the largest is given. An NQR line leaves out the hyperfine field of that order, which would split it.", "The remaining notes are on the crystal's structure and ground state.", "r²SCAN puts the magnetic metals Cr, Fe and Co too low in energy beside many of their compounds, so one that has been made can seem unstable, most of all where that element is among its competing phases.", "r²SCAN can give a metal moments that are too large, or that the real one lacks, and can choose the wrong order."], "caution": "Some of these results are doubtful; see the notes after them.", "structure": {"cell": {"a": 13.498, "b": 3.797, "c": 5.95, "beta": 105.61}, "sites": [["Fe", "4i", 0.2733, 0, 0.3555], ["Co", "2a", 0, 0, 0], ["Rh", "4i", 0.0936, 0, 0.4565], ["Rh", "4i", 0.1805, 0, 0.9081], ["Rh", "4i", 0.3593, 0, 0.8087], ["Rh", "4i", 0.4559, 0, 0.2662]], "relaxed_in": "r²SCAN", "starting_structure": "a calculated one from the Alexandria database"}, "values": {"sites": {"Fe": {"Vzz_1e21_V_per_m2": -0.42, "asymmetry": 0.14}, "Co": {"Vzz_1e21_V_per_m2": 3.2, "asymmetry": 0.45, "Vzz_axis": "at 46° to its shortest bond (to Rh)", "isotope": "59Co", "quadrupole_coupling_size_MHz": 32.5, "highest_NQR_line_MHz": 6.81}, "Rh1": {"Vzz_1e21_V_per_m2": -1.14, "asymmetry": 0.72}, "Rh2": {"Vzz_1e21_V_per_m2": -0.7, "asymmetry": 0.91}, "Rh3": {"Vzz_1e21_V_per_m2": 1.7, "asymmetry": 0.26}, "Rh4": {"Vzz_1e21_V_per_m2": 1.15, "asymmetry": 0.37}}}, "ground_state": {"method": "r²SCAN", "program": "dft", "energy_above_hull_meV_per_atom": 57, "magnetic_order": "antiferromagnetic"}, "notes_on_the_results": {"notes": ["By Löwdin's projections, Co's d orbitals hold 7.56 electrons, and dxy + dx²−y² − (dxz + dyz)/2 − dz² is +0.13, with z along the axis of Vzz. These counts move charge from anions to cations, so they compare only between sites with like neighbours, and to about 0.03 electron. A positive imbalance makes Vzz more positive, but uneven p orbitals, which aren't counted, often outweigh it.", "At Fe, Rh1, Rh2, Rh3 and Rh4, a coarser mesh of k-points may change the gradient by up to a quarter, or by 0.04 × 10²¹ V/m² where it is small.", "Where the asymmetry is near 1, Vzz's sign and axis say little."]}, "run_times": {"this_property": ["r²SCAN single point with electric field gradients, 2 runs (22 atoms, spin-polarised): 2.4 min (400 k-points) and 6.5 min (735 k-points) on 16 vCPUs (Intel Xeon).", "r²SCAN single point (22 atoms, 400 k-points, spin-polarised): 91 s on 16 vCPUs (AMD EPYC).", "Together these used 2.8 vCPU-hours."]}}